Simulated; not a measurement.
{"property": "energy of a planar fault", "host": "GaAs", "host_structure": "zinc-blende", "fault": "intrinsic stacking fault on (1 1 1)", "condition": "10×10²⁰ free holes per cm³", "series": ["The intrinsic stacking fault on (1 1 1) in zinc-blende GaAs, by free carriers"], "definition": "The energy is the excess over the perfect crystal, for each unit of the fault's area. The carriers have a uniform background of opposite charge in place of dopants, in the neutral crystal's lattice. The smearing weakens their binding, and a deep level can draw only on the carriers of this short cell.", "method": "r²SCAN, with plane waves and PAW, in a periodic cell of 28 atoms with no vacuum, and one fault in its 46 Å. The stacking defines the structure, so none was searched for. The atoms and the cell relaxed along the normal, keeping the threefold symmetry. The plane waves faded out smoothly about a cutoff of 390 eV, with Gaussian smearing of 0.1 eV, and energies are taken to zero width. It was relaxed on 13×13×1 k-points, and its energy is on 25×25×2. The DFT code's search for lower electronic states ran on each final structure, and included magnetic ones. HSE06, PBEsol and LDA repeated it as single points on r²SCAN's structures, at 300, 300 and 300 eV. The structures were scaled by 0.999 for PBEsol and 0.989 for LDA, which brings the pure host to that functional's own volume. HSE06 took the coarser mesh, and its energies add r²SCAN's change from that to the finer one. There is no spin–orbit coupling, and no vibration or temperature. Neighbours are listed out to 2.99 Å, or to 1.22 times the nearest one's distance if that is more.", "known_errors": "Against measured intrinsic, I2 and single Shockley faults in 20 semiconductors, the median error was 10% (6 mJ/m²) in r²SCAN, 11% in HSE06, 18% in PBEsol and 29% in LDA. r²SCAN missed by a factor of 1.7 to 4.6 in ZnO, where it was low, and in GaN, InN, BeO, ZnS and ZnSe, where it was high. Other stackings' energies weren't checked. Cells half as long again moved 14 faults' energies by 1.2 mJ/m² (0.5%) on average, and at most by 9 (2.5%). The effect of strain or of carriers hasn't been checked against measurements.", "fault_energy_mJ_per_m2": {"r2SCAN": 50.5, "HSE06": 41.4, "PBEsol": 46.2, "LDA": 49.2}, "agreement": "The methods agree on the sign. They span 9.1, or 19% of their mean size.", "at_the_fault_r2SCAN": {"energy_for_each_cell_of_the_plane_meV": 43.8, "area_of_that_cell_ang2": 13.91, "on_the_coarser_mesh_mJ_per_m2": 52.6, "expansion_along_the_normal_ang": 0.039, "layers_by_cubic_or_hexagonal_stacking": "cccccchhcccccc", "nearest_inequivalent_atoms": [{"element": "As", "height_ang": -3.7, "stacking": "cubic", "neighbours_ang": "4 Ga at 2.456", "bader_charge_e": -0.73}, {"element": "Ga", "height_ang": -2.88, "stacking": "hexagonal", "neighbours_ang": "3 As at 2.457, 1 As at 2.465", "bader_charge_e": 0.78}, {"element": "As", "height_ang": -0.41, "stacking": "hexagonal", "neighbours_ang": "3 Ga at 2.458, 1 Ga at 2.465", "bader_charge_e": -0.74}, {"element": "Ga", "height_ang": 0.42, "stacking": "hexagonal", "neighbours_ang": "3 As at 2.458, 1 As at 2.463", "bader_charge_e": 0.78}, {"element": "As", "height_ang": 2.88, "stacking": "hexagonal", "neighbours_ang": "3 Ga at 2.456, 1 Ga at 2.463", "bader_charge_e": -0.73}, {"element": "Ga", "height_ang": 3.7, "stacking": "cubic", "neighbours_ang": "1 As at 2.451, 3 As at 2.456", "bader_charge_e": 0.78}]}, "perfect_crystal_r2SCAN": {"space_group": "F-43m (216)", "unstrained_cell_to_which_the_indices_refer": {"a_ang": 5.668, "b_ang": 5.668, "c_ang": 5.668, "alpha": 90.0, "beta": 90.0, "gamma": 90.0}, "bulk_modulus_at_fixed_shape_and_sites_GPa": 72, "unstrained_gap_eV": 0.96, "atoms": [{"element": "As", "neighbours_ang": "4 Ga at 2.454", "bader_charge_e": -0.73}, {"element": "Ga", "neighbours_ang": "4 As at 2.454", "bader_charge_e": 0.78}]}, "structure_r2SCAN": {"space_group": "P3m1 (156)", "cell_ang": [[4.008, 0.0, 0.0], [2.004, 3.471, 0.0], [0.0, 0.0, 45.853]], "atoms_ang": ["Ga 0.000 0.000 -0.020", "As 0.000 0.000 2.434", "Ga 4.008 2.314 3.252", "As 4.008 2.314 5.707", "Ga 2.004 1.157 6.525", "As 2.004 1.157 8.979", "Ga 0.000 0.000 9.797", "As 0.000 0.000 12.251", "Ga 4.008 2.314 13.069", "As 4.008 2.314 15.523", "Ga 2.004 1.157 16.341", "As 2.004 1.157 18.794", "Ga 0.000 0.000 19.619", "As 0.000 0.000 22.084", "Ga 2.004 1.157 22.915", "As 2.004 1.157 25.378", "Ga 0.000 0.000 26.203", "As 0.000 0.000 28.654", "Ga 4.008 2.314 29.473", "As 4.008 2.314 31.926", "Ga 2.004 1.157 32.745", "As 2.004 1.157 35.199", "Ga 0.000 0.000 36.017", "As 0.000 0.000 38.471", "Ga 4.008 2.314 39.289", "As 4.008 2.314 41.743", "Ga 2.004 1.157 42.561", "As 2.004 1.157 45.016"]}, "run_times": ["r²SCAN relaxation of the perfect crystal, in the DFT code (2 atoms): 9 s on 8 vCPUs (AMD EPYC).", "r²SCAN relaxation of a fault, with single points of it and of the perfect crystal, in the DFT code (28 atoms): 311 s on 16 vCPUs (AMD EPYC).", "HSE06 single points on r²SCAN's structures, in the DFT code (28 atoms): 27 s on one H200.", "PBEsol search for the perfect crystal's volume, in the DFT code (2 atoms): 3 s on 8 vCPUs (AMD EPYC).", "PBEsol single points on r²SCAN's structures, in the DFT code (28 atoms): 147 s on 16 vCPUs (AMD EPYC).", "LDA search for the perfect crystal's volume, in the DFT code (2 atoms): 4 s on 8 vCPUs (AMD EPYC).", "LDA single points on r²SCAN's structures, in the DFT code (28 atoms): 143 s on 16 vCPUs (AMD EPYC)."]}